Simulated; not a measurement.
{"material": "amorphous Ge₃₉Sb₂₈Se₂₀Te₁₃", "nominal_atomic_percent": {"Ge": 39.0, "Sb": 28.0, "Se": 20.0, "Te": 13.0}, "how_its_cells_were_made": "A learned potential (a NEP) cooled 6 melts of about 100 atoms (starting temperature 1200 K) at 0.7 K/ps, under 0.3 GPa, and another, PET-MAD, annealed them. VASP, in r²SCAN+rVV10 without spin, then relaxed each glass's atoms and volume at 0 K. The melts were cooled under a load, which was chosen to bring six trial glasses near their measured densities. So fast a quench leaves more disorder than a real glass has, and the composition may really crystallise or unmix.", "cell": "Number 2 of 6. One cell's values scatter about the glass's.", "atoms_in_the_cell": {"Ge": 39, "Sb": 28, "Se": 20, "Te": 13}, "structure": {"method": "A learned potential's quench, last relaxed in r²SCAN+rVV10 by our DFT code.", "cubic_cell_side_angstrom": 14.306, "positions_angstrom": {"Ge": [[8.53, 7.25, 5.88], [3.89, 2.79, 9.72], [10.44, 6.16, 8.97], [10.59, 6.11, 6.55], [3.02, 10.98, 1.36], [10.36, 12.91, 12.25], [1.31, 3.61, 1.1], [3.41, 4.83, 5.83], [8.92, 7.76, 3.54], [7.98, 1.28, 6.02], [12.01, 10.13, 12.62], [4.89, 10.57, 2.79], [1.05, 2.09, 3.07], [14.15, 12.25, 0.36], [1.87, 14.15, 10.97], [1.18, 12.17, 2.42], [4.01, 0.49, 0.82], [8.55, 2.72, 11.17], [3.98, 2.34, 13.42], [1.81, 7.02, 5.62], [2.38, 0.05, 2.65], [0.15, 1.46, 10.27], [10.29, 2.25, 0.36], [13.44, 3.9, 7.37], [3.72, 12.61, 14.03], [5.08, 4.61, 10.97], [2.79, 7.23, 2.13], [10.9, 6.49, 2.61], [6.72, 6.2, 10.01], [7.5, 0.65, 9.56], [8.56, 4.69, 9.58], [0.12, 10.73, 4.18], [3.9, 8.88, 8.65], [6.09, 7.76, 8.2], [12.34, 7.74, 5.98], [12.33, 4.08, 3.11], [3.39, 6.29, 11.67], [6.39, 6.07, 6.28], [1.55, 12.62, 12.85]], "Sb": [[10.75, 12.14, 6.13], [8.4, 13.03, 2.4], [10.99, 13.62, 8.71], [12.57, 8.78, 3.44], [4.31, 3.67, 3.51], [3.65, 4.96, 1.03], [9.98, 8.69, 9.7], [2.02, 9.76, 5.86], [4.78, 7.97, 13.25], [4.65, 8.16, 3.93], [6.89, 4.77, 3.92], [6.01, 11.96, 12.93], [8.46, 0.27, 14.17], [12.89, 1.48, 0.16], [1.28, 3.01, 5.57], [1.78, 10.42, 11.33], [8.56, 5.81, 13.98], [4.31, 0.13, 4.45], [0.03, 10.67, 7.89], [4.59, 9.98, 11.22], [2.26, 8.81, 0.05], [14.3, 7.34, 10.47], [6.68, 7.06, 2.21], [13.62, 12.63, 5.86], [2.36, 0.52, 6.62], [4.6, 2.27, 7.19], [8.15, 9.31, 7.5], [4.37, 0.69, 11.28]], "Se": [[12.04, 13.29, 0.45], [10.44, 7.42, 0.41], [2.92, 6.73, 9.32], [12.14, 7.87, 11.91], [9.81, 10.68, 13.23], [12.49, 11.92, 11.14], [1.55, 3.38, 9.61], [13.41, 9.98, 0.25], [6.14, 0.03, 7.43], [11.75, 9.49, 7.53], [1.15, 6.0, 12.43], [5.38, 12.01, 4.63], [9.52, 1.39, 8.09], [13.06, 1.47, 3.08], [12.53, 1.54, 11.63], [6.59, 3.51, 12.52], [14.21, 6.63, 7.09], [9.93, 3.55, 2.33], [11.3, 3.9, 6.05], [1.54, 2.12, 13.52]], "Te": [[7.94, 7.73, 11.83], [13.35, 4.74, 0.55], [2.33, 12.27, 9.15], [0.52, 6.62, 3.36], [6.53, 0.95, 1.95], [6.83, 10.46, 0.96], [10.43, 4.07, 12.69], [7.41, 3.89, 7.37], [8.48, 12.49, 10.06], [10.07, 0.08, 4.44], [13.37, 0.98, 7.94], [9.93, 10.21, 3.4], [12.56, 5.03, 10.0]]}}, "density": {"method": "The volume that VASP's r²SCAN+rVV10 gave after the learned potential's quench.", "known_error": "It was about 4% under the measured density in 32 chalcogenide glasses and films.", "g_per_cm3": 5.38}, "thermal_conductivity": {"method": "Calculated by the harmonic theory of Allen and Feldman, in r²SCAN+rVV10 without spin, by our plane-wave PAW DFT code. That relaxed the cell's atoms again at its volume, to 0.003 eV/Å, and found its force constants by perturbation theory, at 300 eV and Γ. They were interpolated to 4×4×4 wavevectors. The long-ranged forces of the Born charges are left out in this cell, where the filled and empty levels at that k-point, which may be a defect's, lie within 0.5 eV, and the levels there are smeared by 0.05 eV. A mode's diffusivity sums its couplings to the others by the heat flux, and we gave that sum's delta function a Gaussian's standard deviation of 0.37 meV, which is four spacings of the lower half of the modes. The modes have Bose–Einstein statistics, and the structure is frozen at every temperature. Anharmonicity, the long free paths of sound waves, any electrons' heat and a film's interfaces are left out.", "known_error": "It usually reads low, and it failed its check on changes. For about 35 chalcogenide glasses and films at room temperature, it gave a median of about 0.75 of the measured value, and 0.6 to 1.15 for eight in ten. Most bulk selenides read about 0.7, as did Ge₂Sb₂Te₅, the best-measured film, while one laboratory's films and two Te-rich glasses mostly read high. It followed the changes among bulk Ge–Ga–Se glasses, but among like tellurides it did worse than assuming none. Other temperatures are unchecked, and many such glasses soften or crystallise below 600 K.", "cautions": ["Some of these results are doubtful; see the notes after them."], "at_300_k_w_per_m_k": 0.172, "along_x_y_and_z_at_300_k_w_per_m_k": [0.178, 0.168, 0.171], "by_temperature_w_per_m_k": {"100 K": 0.159, "150 K": 0.167, "200 K": 0.17, "250 K": 0.171, "300 K": 0.172, "400 K": 0.173, "500 K": 0.173, "600 K": 0.174}, "notes_on_the_results": {"cautions": ["In this cell, some interpolated modes away from Γ are imaginary, and are left out."]}}, "run_times": ["r²SCAN+rVV10 relaxation, perturbation theory and Allen–Feldman sums in our DFT code (100 atoms): 1,355 s on 16 vCPUs (AMD EPYC)."]}